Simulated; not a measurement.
{"formula": "LaAuO3", "space_group": "P2_1/m", "property": "lattice thermal conductivity", "of": {"temperature_K": 600}, "method": {"name": "the phonons' Boltzmann equation with three-phonon, four-phonon and isotope scattering, and wave-like tunnelling between branches, on forces from r²SCAN", "program": "The DFT code, phono3py 4.13 and FourPhonon 1.3, with our own scripts for the force constants", "known_error": "In our test of r²SCAN near 300 K on 44 crystals that are bonded in three dimensions, it lay typically 13% above single crystals' measured values and 50% above polycrystals', and one in ten was off by a factor of 2."}, "notes": ["The crystal is taken as perfectly ordered, and any mixing of its elements on one kind of site, as in a solid solution, would usually lower the conductivity, and greatly if their masses differ widely.", "The conductivity is a mean over directions, for the perfect lattice as it is at 0 K, whether or not that survives to this temperature.", "The force constants were fitted to the forces in 142 randomly displaced supercells, with Born charges found by perturbation theory with r²SCAN.", "The strongest bonds set the cubic forces' share, which says little of a loosely held atom.", "The carriers' medians are weighted by the heat that each mode carries, and that of the free path needn't be the product of the other two. These medians follow whichever modes still carry the heat, so more scattering can raise them.", "Branches are counted from the lowest at each wavevector.", "The phonons' mesh has 1,053 wavevectors, and a listed mode's share of the heat is that of all its equivalent wavevectors together. The modes nearest Γ also stand for the longer waves that the mesh misses, so their shares, and those of the lowest frequencies, depend on the mesh.", "Tunnelling between branches is in the conductivity, and is left out of the shares of the heat and of the medians.", "Wavevectors q are in the reciprocal axes of the conventional cell.", "The values leave out spin–orbit coupling.", "The remaining notes are on the crystal's structure and ground state.", "In our tests on compounds of Rh, Ir, Pd, Pt or Au with oxygen or a halogen, the gap in r²SCAN was typically 30 to 50% narrower than HSE06's, which may itself be too wide."], "caution": "The crystal's structure or ground state is in some doubt; see the notes after the results.", "structure": {"cell": {"a": 3.97, "b": 6.596, "c": 6.485, "beta": 111.81}, "sites": [["La", "2e", 0.2997, 0.25, 0.5899], ["Au", "2a", 0, 0, 0], ["O", "2e", 0.709, 0.25, -0.0037], ["O", "4f", 0.1437, 0.5271, 0.3287]], "relaxed_in": "r²SCAN", "starting_structure": "a calculated one from the Alexandria database"}, "values": {"conductivity_W_per_m_K": 5.2, "conductivity_by_axis_W_per_m_K": {"a": 3.8, "b": 6.6, "c": 4.9}, "principal_conductivities_W_per_m_K": [3.8, 5.2, 6.6], "isotopically_pure_conductivity_W_per_m_K": 5.2, "conductivity_in_100_nm_grains_W_per_m_K": 3.7, "conductivity_by_axis_within_one_100_nm_grain_W_per_m_K": {"a": 2.5, "b": 4.9, "c": 3.5}, "frequency_below_which_heat_is_carried_in_100_nm_grains_cm-1": {"50%": 65, "90%": 251}, "percent_of_heat_by_the_lowest_three_branches_in_100_nm_grains": 62, "lattice_thermal_diffusivity_mm2_per_s": 2.1, "isochoric_heat_capacity_MJ_per_m3_K": 2.47, "heat_carriers": {"median_free_path_nm": 25, "median_speed_km_per_s": 2.1, "median_lifetime_ps": 11, "percent_of_heat_capacity_that_carries_half_the_heat": 1.6}, "frequency_below_which_heat_is_carried_cm-1": {"50%": 50, "90%": 158}, "percent_of_heat_by_frequency_cm-1": {"0 to 50": 50, "50 to 100": 29, "100 to 150": 10, "150 to 200": 4, "200 to 250": 0, "250 to 300": 1, "300 to 350": 1, "350 to 400": 1, "over 400": 5}, "percent_of_heat_by_branch": {"1": 25, "2": 24, "3": 23, "4": 5, "5": 4, "6": 1, "7 to 30": 18}, "modes_that_carry_the_most_heat": [{"branch": 3, "at": "q = (0, 1/9, 0)", "equivalent_wavevectors": 2, "frequency_cm-1": 25, "speed_km_per_s": 4.4, "lifetime_ps": 68, "percent_of_heat": 2.2}, {"branch": 1, "at": "q = (0, 0, 1/9)", "equivalent_wavevectors": 2, "frequency_cm-1": 12, "speed_km_per_s": 2.1, "lifetime_ps": 200, "percent_of_heat": 1.7}, {"branch": 3, "at": "q = (0, 1/9, 1/9)", "equivalent_wavevectors": 4, "frequency_cm-1": 39, "speed_km_per_s": 4.6, "lifetime_ps": 26, "percent_of_heat": 1.7}, {"branch": 3, "at": "q = (1/13, 1/9, −1/13)", "equivalent_wavevectors": 4, "frequency_cm-1": 34, "speed_km_per_s": 3.9, "lifetime_ps": 32, "percent_of_heat": 1.6}, {"branch": 2, "at": "q = (1/13, 0, −1/13)", "equivalent_wavevectors": 2, "frequency_cm-1": 13, "speed_km_per_s": 2.0, "lifetime_ps": 170, "percent_of_heat": 1.4}, {"branch": 3, "at": "q = (1/13, 1/9, 4/117)", "equivalent_wavevectors": 4, "frequency_cm-1": 43, "speed_km_per_s": 4.2, "lifetime_ps": 23, "percent_of_heat": 1.3}, {"branch": 1, "at": "q = (1/13, 1/9, −1/13)", "equivalent_wavevectors": 4, "frequency_cm-1": 17, "speed_km_per_s": 2.2, "lifetime_ps": 83, "percent_of_heat": 1.3}, {"branch": 1, "at": "q = (1/13, 0, −1/13)", "equivalent_wavevectors": 2, "frequency_cm-1": 13, "speed_km_per_s": 1.9, "lifetime_ps": 180, "percent_of_heat": 1.2}], "heat_capacity_weighted_anharmonic_linewidth_percent_of_frequency": 3.7, "cubic_forces_at_classical_thermal_displacements_percent_of_harmonic": 23, "four_phonon_percent_of_heat_carrying_phonons_scattering": 7, "tunnelling_percent_of_conductivity": 5}, "ground_state": {"method": "r²SCAN", "program": "dft", "energy_above_hull_meV_per_atom": 26, "magnetic_order": "none"}, "notes_on_the_results": {"notes": ["The direction of the lowest principal value lies 5° from a.", "The conductivity would be 8% higher without four-phonon scattering, and 1% lower in the relaxation-time approximation.", "Our own correction for the longest sound waves, which phono3py's mesh samples poorly, gives 10% of the conductivity.", "The grains' walls are taken to scatter every phonon. The conductivity in grains includes 0.28 W/(m K) of tunnelling, which was calculated again with the walls' scattering added to the modes' widths. The values by axis within one grain include tunnelling.", "Tunnelling isn't calculated again for the mean values without four-phonon scattering and with one isotope of each element, but is held at 0.28 W/(m K).", "By the fitted force constants, the lowest optical mode at Γ is 101 cm⁻¹, with 71% of its kinetic energy on Au and 27% on La; and the lowest mode of the waves that double the cell, at q = (1/2, 0, 1/2), is 51 cm⁻¹, with 54% of its kinetic energy on Au and 36% on La. A mode can be low because its atoms are heavy, so these shares needn't show which atom is held most loosely.", "A separate calculation of its harmonic spectrum, by frozen waves, found no imaginary mode at its own wavevectors.", "The remaining notes are on the crystal's structure and ground state.", "The crystal's relaxation moved far from the starting structure.", "The crystal lies 26 meV per atom above another structure of this formula, a measured one (COD 1510212) in space group Pbcm."]}, "run_times": {"this_property": ["Drawing of randomly displaced supercells: 2 s on 4 vCPUs (AMD EPYC).", "r²SCAN single point, 120 runs: from 7 s (30 atoms, 4 k-points) to 50 s (50 atoms, 6 k-points) on 4 vCPUs, summing to 45 min.", "r²SCAN single point, 26 runs (50 atoms): from 7 s (2×2×2 k-mesh) to 27 s (10 k-points) on 16 vCPUs, summing to 6.4 min.", "r²SCAN DFPT permittivity and Born charges with their ground state (10 atoms, 108 k-points, further k-points of its own for the field's response): 14 s on 16 vCPUs (Intel Xeon).", "phono3py and FourPhonon, phonon Boltzmann transport with three-phonon scattering and randomly sampled four-phonon processes, after a fit of force constants to given forces (10 atoms, 1,053 three-phonon q-points): 7.8 min on 16 vCPUs (AMD EPYC).", "Together these used 6.9 vCPU-hours."]}}